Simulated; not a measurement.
{"fragment": "NH2", "formula": "H2N", "covered_by": "(MeCp)*, 3 in the cell, or 1.6 a nm²", "abbreviations": {"MeCp": "methylcyclopentadienyl, C6H7"}, "face": "Ir(211)", "about": "Part of a network of reactions for the thermal atomic layer deposition of Ir on itself. The slab was cut from the crystal at rev-vdW-DF2's lattice (a = 3.859 Å), and is 8.5 Å thick, with its lowest 50% of atoms held. It has (111) terraces three atoms wide, between (100) steps. In rev-vdW-DF2's tests of this slab with Cl, CO and an adatom, a finer k-mesh than the energies' moved an energy of adsorption by up to 0.008 eV (0.4%), a wider cell (where the site was the same) by 0.009 eV (0.5%), and more held layers by 0.02 eV (1.2%), where the percentages are of those energies' mean size.", "method": "Plane-wave PAW DFT in our DFT code. rev-vdW-DF2 made the structures and vibrations, from starts that learned potentials proposed, and r²SCAN+rVV10, optB88-vdW and RPBE are single points on those structures. optB88-vdW is close kin to rev-vdW-DF2, so their agreement shows little. RPBE has no dispersion, so it binds large fragments too weakly, to the slab and to each other. A star marks what is adsorbed. Energies are electronic, with no zero-point energy unless they say so. PET-MAD ran with D3 dispersion. The slab is Ir120, with its lowest 60 atoms held, in a cell of 1.82 nm² by 25 Å, with a dipole correction. Its k-mesh is 2×2 shifted for structures and 2×2 shifted for energies, which are extrapolated from a Gaussian smearing of 0.2 eV. Each energy had a search for lower electronic states. rev-vdW-DF2's also tested for a magnet, and the other methods have spin only where it found one. In a bond or a structure the slab's atoms are marked (s) and the layer's (l), and z is from the slab's highest atom under the layer alone. Atoms count as bonded within 1.22 times the sum of their covalent radii plus 0.1 Å, and hollows of different stacking aren't told apart. Wavenumbers are with the slab held still, so by the reduced mass the stretch of a bond to one of its atoms is too low, by up to about half where that atom is much the lighter. The layer is held still too, so the stretch of a heavy atom's bond to one of its light atoms can be several times too low. The layer's copies are spectators, and whatever the equation names is added to them. Every structure has that same count, which stay whole on the slab but are arranged anew, and its energy is taken against the layer alone, as its own search arranged it, which needn't be the lowest way. What is added can squeeze the spectators into the rest of a small cell, which can cost more than on a wide face at this coverage. Only a metal atom that is added, bare or in a complex, may bond to spectators, and not if one of its ligands is their like. Any other bond to one counts as another species, and so as another step. Whether such a layer would form, or last at a process's temperature, isn't tested here.", "the_layer_alone_in_rev-vdW-DF2": {"copies_by_their_bonds": {"C to 1 Ir (×5)": 2, "C to 1 Ir (×4)": 1}}, "known_errors": ["Against 9 binding energies of H, O and small molecules on Ru, Rh and Ir, derived from measurements, the mean absolute error was 0.33 eV (29% of the mean size) in rev-vdW-DF2, 0.49 (43%) in r²SCAN+rVV10, 0.33 (29%) in optB88-vdW and 0.29 (25%) in RPBE. In rev-vdW-DF2, all of them were too strong. RPBE's error is mostly that of NH₃ and two alkanes, which it binds too weakly or not at all. In rev-vdW-DF2, 7 differences between them of over 0.2 eV (0.61 on average) were 25% off, and 100% had the right sign. So rev-vdW-DF2 missed our pass mark (0.2 eV and 25%, with differences under 50% off and 85% right in sign). Trends between faces are barely tested. No measured case had a halogen, a precursor or a large ligand, or was on Mo or a compound.", "That check is of clean faces. Among spectators only two values were checked, water's binding among O on Ru and CO's barrier to burning among O on Rh (with 0.44 of a layer, against the measured 0.5), and the mean absolute error was 0.18 eV (20% of the mean size) in rev-vdW-DF2, 0.33 (37%) in r²SCAN+rVV10, 0.18 (21%) in optB88-vdW and 0.27 (30%) in RPBE. These are too few for a pass.", "A lower arrangement may exist. A fragment that is no step's reactant has seldom had such a start.", "Of 161 random states and tops on covered faces, a search twice as long from another seed found one lower by over 0.1 eV for 29 (18%), by 1.12 eV at most, and only a higher one for 25. It found one for 1 of the 2 that had none.", "In 14 random cases with no spin in the narrower cells, VASP's r²SCAN+rVV10 gave the saddles' heights over their two ends within 0.008 eV of this program's on average (1.0% of their mean size), and 0.04 eV at worst."], "search": "The learned potential PET-MAD relaxed 66 starts, and then 32 changes to the lowest. Some were set aside, as a spectator broke up (7 starts); it bonded to a spectator (6 starts). Another learned potential relaxed the lowest again. DFT relaxed 4 of the proposed structures.", "reaction": "NH3(g) → NH2* + 0.5 H2(g)", "its_energy_eV": {"covered": {"rev-vdW-DF2": -1.12, "r²SCAN+rVV10": -1.24, "optB88-vdW": -1.11, "RPBE": -0.62, "range": "0.62 eV, 61% of their mean size (0.13 eV without RPBE)", "signs": "agree"}, "clean": {"rev-vdW-DF2": -1.3, "r²SCAN+rVV10": -1.43, "optB88-vdW": -1.29, "RPBE": -0.83}}, "rise_from_the_clean_face_eV": {"rev-vdW-DF2": 0.18, "r²SCAN+rVV10": 0.19, "optB88-vdW": 0.18, "RPBE": 0.21, "range": "0.03 eV, 16% of their mean size (0.01 eV without RPBE)", "signs": "agree"}, "in_rev-vdW-DF2": {"bonded": "N to 2 Ir", "bonded_on_the_clean_face": "N to 2 Ir", "bonds_to_the_slab_Å": {"N1–Ir(s)": [2.09, 2.09]}, "own_bonds_Å": {"N1–H2": 1.02, "N1–H3": 1.02}, "bader_charge_e": -0.26, "bader_charges_e": {"N1": -1.0, "H2": 0.37, "H3": 0.38}, "work_function_eV": {"the_layer_alone": 4.12, "with_it": 3.91}, "wavenumbers_cm-1": "88 350 501 669 733 777 1488 3355 3447", "to_the_nearest_spectators_Å": ["H2–C(l) 3.34", "N1–H(l) 3.91", "H3–H(l) 4.98"], "structure_Å": "N1 0.00 0.00 1.49; H2 -0.66 -0.12 2.26; H3 0.94 0.20 1.84; Ir(s) -0.64 1.27 -0.05; Ir(s) -0.10 -1.40 -0.06; C(l) -3.93 -0.79 2.21; H(l) -1.20 -3.67 2.13; H(l) 4.00 4.12 2.11"}, "notes": ["Some of the clean face's values are from a cell of another width."], "run_times": ["a search for a fragment's layers with the learned potential PET-MAD (224 atoms): 5,634 s on 16 vCPUs (AMD EPYC).", "anneals by molecular dynamics, and relaxations with a learned potential, and not DFT (159 atoms): 67 s on one shared H100.", "relaxations with a learned potential, and not DFT, 2 runs (159 to 162 atoms): 1 s each on one shared H100.", "rev-vdW-DF2 relaxation of a slab in our DFT code, 8 runs (159 to 162 atoms): 332 to 1,829 s each on 16 vCPUs (AMD EPYC, Intel Xeon).", "rev-vdW-DF2 single point on a slab in our DFT code, with a search for lower electronic states, 4 runs (159 to 162 atoms): 77 to 660 s each on 16 vCPUs (AMD EPYC, Intel Xeon).", "a search for a fragment's poses with the learned potential PET-MAD (123 atoms): 197 s on 16 vCPUs (AMD EPYC).", "a search for a fragment's poses among spectators with the learned potential PET-MAD (162 atoms): 603 s on 16 vCPUs (AMD EPYC).", "r²SCAN+rVV10 single point on a slab in our DFT code, with a search for lower electronic states, 2 runs (159 to 162 atoms): 259 to 339 s each on 16 vCPUs (AMD EPYC).", "optB88-vdW single point on a slab in our DFT code, with a search for lower electronic states, 2 runs (159 to 162 atoms): 96 to 210 s each on 16 vCPUs (AMD EPYC, Intel Xeon).", "RPBE single point on a slab in our DFT code, with a search for lower electronic states, 2 runs (159 to 162 atoms): 63 to 82 s each on 16 vCPUs (AMD EPYC).", "rev-vdW-DF2 force constants of an adsorbate by finite differences in our DFT code (162 atoms): 778 s on 16 vCPUs (AMD EPYC)."]}